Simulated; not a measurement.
{"formula": "ZnSiP2", "space_group": "I-42d", "property": "lattice thermal conductivity", "of": {"temperature_K": 600}, "method": {"name": "the phonons' Boltzmann equation with three-phonon, four-phonon and isotope scattering, and wave-like tunnelling between branches, on forces from r²SCAN", "program": "The DFT code, phono3py 4.13 and FourPhonon 1.3, with our own scripts for the force constants", "known_error": "In our test of r²SCAN near 300 K on 44 crystals that are bonded in three dimensions, it lay typically 13% above single crystals' measured values and 50% above polycrystals', and one in ten was off by a factor of 2."}, "notes": ["The crystal is taken as perfectly ordered, and any mixing of its elements on one kind of site, as in a solid solution, would usually lower the conductivity, and greatly if their masses differ widely.", "The conductivity is a mean over directions, for the perfect lattice as it is at 0 K, whether or not that survives to this temperature.", "The force constants were fitted to the forces in 140 randomly displaced supercells, with Born charges found by perturbation theory with r²SCAN.", "The strongest bonds set the cubic forces' share, which says little of a loosely held atom.", "The carriers' medians are weighted by the heat that each mode carries, and that of the free path needn't be the product of the other two. These medians follow whichever modes still carry the heat, so more scattering can raise them.", "Branches are counted from the lowest at each wavevector.", "The phonons' mesh has 1,210 wavevectors, and a listed mode's share of the heat is that of all its equivalent wavevectors together. The modes nearest Γ also stand for the longer waves that the mesh misses, so their shares, and those of the lowest frequencies, depend on the mesh.", "Tunnelling between branches is in the conductivity, and is left out of the shares of the heat and of the medians. Tunnelling isn't calculated again for any figure in grains, with one isotope or without four-phonon scattering.", "The grains' walls are taken to scatter every phonon.", "Wavevectors q are in the reciprocal axes of the conventional cell.", "The remaining notes are on the crystal's structure and ground state.", "The gap in r²SCAN is typically 20 to 30% too narrow, by our tests."], "structure": {"cell": {"a": 5.377, "c": 10.466}, "sites": [["Zn", "4a", 0, 0, 0], ["Si", "4b", 0, 0, 0.5], ["P", "8d", 0.2668, 0.25, 0.125]], "relaxed_in": "r²SCAN", "starting_structure": "a calculated one from the Open Quantum Materials Database"}, "values": {"conductivity_W_per_m_K": 12, "conductivity_by_axis_W_per_m_K": {"a": 12, "b": 12, "c": 12}, "isotopically_pure_conductivity_W_per_m_K": 12, "conductivity_in_100_nm_grains_W_per_m_K": 4.7, "lattice_thermal_diffusivity_mm2_per_s": 5.9, "isochoric_heat_capacity_MJ_per_m3_K": 2.09, "heat_carriers": {"median_free_path_nm": 220, "median_speed_km_per_s": 3.6, "median_lifetime_ps": 50, "percent_of_heat_capacity_that_carries_half_the_heat": 0.28}, "frequency_below_which_heat_is_carried_cm-1": {"50%": 50, "90%": 116}, "percent_of_heat_by_frequency_cm-1": {"0 to 40": 41, "40 to 60": 25, "60 to 80": 14, "80 to 100": 9, "100 to 120": 2, "120 to 140": 2, "140 to 160": 0, "160 to 180": 1, "180 to 200": 2, "over 200": 4}, "percent_of_heat_by_branch": {"1": 37, "2": 28, "3": 23, "4": 1, "5": 2, "6": 1, "7 to 24": 7}, "modes_that_carry_the_most_heat": [{"branch": 3, "at": "q = (1/11, 0, 0)", "equivalent_wavevectors": 4, "frequency_cm-1": 37, "speed_km_per_s": 6.5, "lifetime_ps": 150, "percent_of_heat": 8.2}, {"branch": 1, "at": "q = (1/11, 0, 1/5)", "equivalent_wavevectors": 8, "frequency_cm-1": 28, "speed_km_per_s": 3.2, "lifetime_ps": 270, "percent_of_heat": 6.7}, {"branch": 3, "at": "q = (0, 0, 1/5)", "equivalent_wavevectors": 2, "frequency_cm-1": 41, "speed_km_per_s": 6.2, "lifetime_ps": 140, "percent_of_heat": 4.1}, {"branch": 2, "at": "q = (1/11, 0, 0)", "equivalent_wavevectors": 4, "frequency_cm-1": 27, "speed_km_per_s": 4.5, "lifetime_ps": 140, "percent_of_heat": 3.8}, {"branch": 1, "at": "q = (1/11, 1/11, 0)", "equivalent_wavevectors": 4, "frequency_cm-1": 28, "speed_km_per_s": 3.4, "lifetime_ps": 280, "percent_of_heat": 3.7}, {"branch": 3, "at": "q = (1/11, 0, 1/5)", "equivalent_wavevectors": 8, "frequency_cm-1": 60, "speed_km_per_s": 6.5, "lifetime_ps": 35, "percent_of_heat": 3.6}, {"branch": 1, "at": "q = (1/11, 0, 0)", "equivalent_wavevectors": 4, "frequency_cm-1": 25, "speed_km_per_s": 4.5, "lifetime_ps": 130, "percent_of_heat": 3.3}, {"branch": 2, "at": "q = (1/11, 1/11, 1/5)", "equivalent_wavevectors": 8, "frequency_cm-1": 38, "speed_km_per_s": 3.5, "lifetime_ps": 120, "percent_of_heat": 3.3}], "heat_capacity_weighted_anharmonic_linewidth_percent_of_frequency": 1.4, "cubic_forces_at_classical_thermal_displacements_percent_of_harmonic": 22, "four_phonon_percent_of_heat_carrying_phonons_scattering": 12, "tunnelling_percent_of_conductivity": 2}, "ground_state": {"method": "r²SCAN", "program": "dft", "energy_above_hull_meV_per_atom": 0, "magnetic_order": "none"}, "notes_on_the_results": {"notes": ["The conductivity would be 14% higher without four-phonon scattering, and unchanged in the relaxation-time approximation.", "Our own correction for the longest sound waves, which phono3py's mesh samples poorly, gives 18% of the conductivity.", "A separate calculation of its harmonic spectrum, by frozen waves, found no imaginary mode at its own wavevectors."]}, "run_times": {"this_property": ["Drawing of randomly displaced supercells: 1 s on 4 vCPUs (Intel Xeon).", "r²SCAN single point, 46 runs: from 6 s (24 atoms, 32 k-points) to 37 s (40 atoms, 12 k-points) on 16 vCPUs, summing to 10 min.", "r²SCAN single point, 98 runs: from 11 s (24 atoms, 18 k-points) to 60 s (40 atoms, 9 k-points) on 4 vCPUs, summing to 50 min.", "r²SCAN DFPT permittivity and Born charges with their ground state (8 atoms, 5×5×5 k-mesh, 6×6×6 k-mesh for the field's response in a reduced basis): 85 s on 16 vCPUs (Intel Xeon).", "phono3py and FourPhonon, phonon Boltzmann transport with three-phonon scattering and randomly sampled four-phonon processes, after a fit of force constants to given forces (8 atoms, 1,210 three-phonon q-points): 2.2 min on 16 vCPUs (Intel Xeon).", "Together these used 7.0 vCPU-hours."]}}